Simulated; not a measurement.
{"step": "Ti(CH3CH(CH3)O)* → Ti(CH3C(CH3)O)* + H*", "face": "Ti₅Si₃(0001)", "about": "Part of a network of reactions for the thermal atomic layer deposition of Ti5Si3 on itself. The slab was cut from the crystal at rev-vdW-DF2's lattice (a = 7.444, c = 5.105 Å), and is 7.7 Å thick, with its lowest 53% of atoms held and Si and Ti outermost. In rev-vdW-DF2 it had the lowest surface energy of 13 endings of 3 low-index faces that aren't polar, each in its smallest cell, at chemical potentials midway between those of the film's equilibria with its two neighbouring solids. It's a magnet in rev-vdW-DF2, with up to 0.3 μB on an atom, and the learned potentials that proposed its structures take no spin. In rev-vdW-DF2's tests of this slab with Cl, CO and an adatom, a finer k-mesh than the energies' moved an energy of adsorption by up to 0.005 eV (0.2%), and more held layers by 0.08 eV (3.8%), where the percentages are of those energies' mean size. The moments lie in the slab's held underside, and the calculated crystal has none. They vary by a few μB a cell with the method and the k-mesh, at little cost in energy. r²SCAN+rVV10 would make the clean slab a stronger magnet, and 10 meV an atom lower than without spin, but that state isn't used.", "method": "Plane-wave PAW DFT in our DFT code. rev-vdW-DF2 made the structures and vibrations, from starts that learned potentials proposed, and r²SCAN+rVV10, optB88-vdW and RPBE are single points on those structures. optB88-vdW is close kin to rev-vdW-DF2, so their agreement shows little, and RPBE has no dispersion, so it binds large fragments too weakly. A star marks what is adsorbed. Each fragment is alone in its cell on a clean face, where a film that grows is crowded and rough. Energies are electronic, with no zero-point energy unless they say so. The slab is Ti54Si36, with its lowest 48 atoms held, in a cell of 1.44 nm² by 25 Å, with a dipole correction. Its k-mesh is 2×2 shifted for structures and 3×3 shifted for energies, which are extrapolated from a Gaussian smearing of 0.2 eV. Each energy had a search for lower electronic states. rev-vdW-DF2's also tested for a magnet, and the other methods have spin only where it found one. Wavenumbers are with the slab held still, so by the reduced mass the stretch of a bond to one of its atoms is too low, by up to about half where that atom is much the lighter. Reactants and products are each at their lowest found, and apart, from runs that aren't among those timed here. Atoms count as bonded within 1.22 times the sum of their covalent radii plus 0.1 Å, and hollows of different stacking aren't told apart.", "search": "The learned potential PET-MAD began 18 scans and 40 guesses with the bonds half made, and refined the lowest, which it also tried at 24 other places. Another learned potential climbed from 32 copies of the lowest tops. DFT tried 1 of the lowest paths, and a lower one may exist. Moves between sites and conformers are taken to be faster than the step. One calculator jumped between all these structures, which is the likely cause of any warning on its trajectory's energy.", "known_errors": ["Against 15 barriers of small molecules on Ru, Rh, Ir and NiAl, derived from measurements (three are those of functionals that match molecular beams, one of them RPBE), the mean absolute error was 0.41 eV (46% of the mean size) in rev-vdW-DF2, 0.50 (55%) in r²SCAN+rVV10, 0.35 (39%) in optB88-vdW and 0.16 (18%) in RPBE. On average rev-vdW-DF2 put the 7 from the gas 0.56 eV (77%) too low, the 5 splittings on the surface 0.29 eV (31%) too low and the 3 recombinations 0.28 eV (22%) too high. In rev-vdW-DF2, 29 differences between them of over 0.2 eV (0.87 on average) were 58% off, and 86% had the right sign. So rev-vdW-DF2 missed our pass mark (0.2 eV and 25%, with differences under 50% off and 85% right in sign). RPBE met it. Trends between faces are barely tested. No measured case had a halogen, a precursor or a large ligand, or was on Mo or a silicide.", "In all 26 whole reactions that were checked against tabulated enthalpies (of metal halides, carbonyls and RuO₄), all four methods put the way from the gaseous precursor to the film too far uphill, by a mean 1.6 to 1.9 eV a molecule (47% to 57% of the mean size). Their spread doesn't show this error, and how it's shared among the steps is unknown.", "A random 162 steps were searched again on PET-MAD alone, about three times as hard and from another seed. In rev-vdW-DF2 its top was over 0.1 eV lower (about 14% of a typical barrier) in 24, and that much higher in 11. Only 10 of the lower ones were converged saddles that lead to the products, and those were at most 0.5 eV lower.", "As a test of the program alone, VASP made r²SCAN+rVV10 single points on the same structures for 1099 steps of smaller fragments without spin. Its barriers differed from our DFT code's by a mean 0.004 eV (0.6% of their mean size), and by at most 0.03."], "outcome": "The top is a saddle that was converged on DFT's forces, with a negative curvature along its mode. DFT relaxations from its two sides gave the structures before and after it. Those could stop at 0.05 eV/Å, so either may be a shelf and no true minimum.", "top_above_the_reactants_eV": {"rev-vdW-DF2": 0.34, "r²SCAN+rVV10": 0.41, "optB88-vdW": 0.4, "RPBE": 0.6, "range": "0.26 eV, 59% of their mean size (0.07 eV without RPBE)"}, "reaction_energy_eV": {"rev-vdW-DF2": -1.04, "r²SCAN+rVV10": -1.07, "optB88-vdW": -0.94, "RPBE": -0.48, "range": "0.59 eV, 67% of their mean size (0.13 eV without RPBE)", "signs": "agree"}, "rates": {"about": "By transition-state theory, at kT/h over the highest in free energy of the top and the two sides, with no tunnelling, diffusion or count of equivalent paths. Where two fragments meet, a constant is per site, and is to be multiplied by both coverages. The adsorbate's atoms vibrate harmonically on a rigid slab, with imaginary modes and those under 50 cm⁻¹ raised to that, which understates the entropy of what is loosely bound.", "°C": [200, 300, 400], "forward": {"rev-vdW-DF2_zero_point_change_to_the_top_eV": -0.17, "rev-vdW-DF2_prefactor_over_the_top_at_300_°C_per_s": "3.0e+12", "log10_rate_constant_per_s": {"rev-vdW-DF2": [10.6, 11.0, 11.3], "r²SCAN+rVV10": [9.9, 10.4, 10.7], "optB88-vdW": [10.0, 10.5, 10.8], "RPBE": [7.8, 8.7, 9.3], "range": [2.8, 2.3, 2.0], "range_without_RPBE": [0.7, 0.6, 0.6]}}, "backward": {"rev-vdW-DF2_zero_point_change_to_the_top_eV": 0.0, "rev-vdW-DF2_prefactor_over_the_top_at_300_°C_per_s": "2.1e+13", "log10_rate_constant_per_s": {"rev-vdW-DF2": [-1.4, 1.2, 3.1], "r²SCAN+rVV10": [-2.5, 0.3, 2.3], "optB88-vdW": [-1.1, 1.5, 3.3], "RPBE": [1.8, 3.8, 5.3], "range": [4.3, 3.5, 3.0], "range_without_RPBE": [1.4, 1.2, 1.0]}}}, "in_rev-vdW-DF2": {"apart": {"Ti(CH3CH(CH3)O)*": "Ti to 3 Si and 4 Ti; O to 1 Ti", "Ti(CH3C(CH3)O)*": "Ti to 3 Si and 3 Ti; C to 1 Ti; H to 1 Ti; C to 2 Ti; O to 1 Ti", "H*": "H to 3 Ti"}, "along_the_path": {"before": {"eV_against_the_top_on_the_structures_mesh": -0.31, "parting_C6–H7_Å": 1.11, "bonded": "Ti to 3 Si and 4 Ti; O to 1 Ti"}, "top": {"eV_against_the_top_on_the_structures_mesh": 0.0, "parting_C6–H7_Å": 1.5, "bonded": "Ti to 3 Si and 4 Ti; C to 1 Ti; H to 1 Ti; O to 1 Ti"}, "after": {"eV_against_the_top_on_the_structures_mesh": -0.79, "parting_C6–H7_Å": 2.79, "bonded": "Ti to 3 Si and 4 Ti; C to 1 Ti; H to 3 Ti; O to 1 Ti"}}, "at_the_top": {"bonds_to_the_slab_Å": {"Ti1–Ti(s)": [2.56, 2.8, 3.28, 3.32], "Ti1–Si(s)": [2.59, 2.59, 2.71], "C6–Ti(s)": [2.4], "H7–Ti(s)": [1.88], "O12–Ti(s)": [2.12]}, "own_bonds_Å": {"C2–C6": 1.51, "C6–C8": 1.52, "Ti1–O12": 2.01, "C6–O12": 1.37}, "bader_charge_e": 0.13, "bader_charges_e": {"Ti1": 1.1, "C2": 0.02, "C6": 0.47, "C8": -0.0, "O12": -1.2}, "work_function_eV": {"clean": 4.54, "with_it": 3.91}, "d_band_centre_of_the_bonded_atoms_when_clean_eV": 1.02, "moment_of_the_cell_μB": {"clean": 2.07, "with_it": 3.95}, "largest_move_of_a_slab_atom_Å": 0.35, "wavenumbers_cm-1": "916i 74 104 123 168 178 189 208 231 246 278 338 406 451 538 793 834 909 978 984 1064 1176 1197 1338 1357 1414 1417 1431 1442 1485 2913 2919 2976 2986 2993 3032", "structure_Å": "Ti1 0.00 0.00 1.25; C2 -0.77 -3.90 3.17; H3 0.22 -4.20 2.80; H4 -1.44 -4.77 3.12; H5 -0.67 -3.59 4.23; C6 -1.33 -2.74 2.37; H7 -1.85 -3.36 1.11; C8 -2.66 -2.22 2.90; H9 -3.02 -1.37 2.31; H10 -3.41 -3.02 2.90; H11 -2.52 -1.89 3.94; O12 -0.39 -1.77 2.11; Ti(s) 0.13 0.25 -1.29; Ti(s) -2.08 2.10 -0.19; Ti(s) 2.74 1.17 -0.21; Ti(s) -0.48 -2.52 0.14; Si(s) -2.08 -0.53 -0.19; Si(s) 0.42 2.46 0.17; Si(s) 1.90 -1.21 -0.04"}}, "doubts": ["Some of these results are doubtful; see the notes after them."], "notes_on_the_results": {"doubts": ["Ti(CH3CH(CH3)O)* has no spin in r²SCAN+rVV10, which would make the slab a stronger magnet. Its energy includes rev-vdW-DF2's change with spin less the clean slab's, of -0.05 eV.", "Ti(CH3CH(CH3)O)* had the program's warning on its electronic state: unconfirmed state.", "Ti(CH3C(CH3)O)* has no spin in r²SCAN+rVV10, which would make the slab a stronger magnet. Its energy includes rev-vdW-DF2's change with spin less the clean slab's, of -0.08 eV.", "H* has no spin in r²SCAN+rVV10, which would make the slab a stronger magnet. Its energy includes rev-vdW-DF2's change with spin less the clean slab's, of -0.03 eV.", "H* had the program's warning on its electronic state: changed order, unconfirmed state.", "The top has no spin in r²SCAN+rVV10, which would make the slab a stronger magnet. Its energy includes rev-vdW-DF2's change with spin less the clean slab's, of -0.06 eV.", "The top had the program's warning on its electronic state: unconfirmed state."]}, "run_times": ["a search for a fragment's poses with the learned potential PET-MAD (102 atoms): 1,074 s on 16 vCPUs (Intel Xeon).", "a search for a step's saddles with the learned potential PET-MAD (102 atoms): 1,904 s on 16 vCPUs (Intel Xeon).", "rev-vdW-DF2 search for a saddle and its ends in our DFT code, with the learned potential PET-MAD choosing the steps (102 atoms): 1,409 s on 16 vCPUs (Intel Xeon).", "rev-vdW-DF2 relaxation of a slab in our DFT code (90 atoms): 360 s on 16 vCPUs (AMD EPYC).", "rev-vdW-DF2 single point on a slab in our DFT code, with a search for lower electronic states, 4 runs (90 to 102 atoms): 38 to 9,352 s each on 16 vCPUs (AMD EPYC, Intel Xeon).", "r²SCAN+rVV10 single point on a slab in our DFT code, with a search for lower electronic states, 2 runs (90 to 102 atoms): 290 to 334 s each on 16 vCPUs (AMD EPYC, Intel Xeon).", "optB88-vdW single point on a slab in our DFT code, with a search for lower electronic states (90 atoms): 889 s on 16 vCPUs (AMD EPYC).", "RPBE single point on a slab in our DFT code, with a search for lower electronic states (90 atoms): 1,175 s on 16 vCPUs (AMD EPYC).", "searches for saddles and their ends with a learned potential, and not DFT (102 atoms): 30 s on one shared H100.", "rev-vdW-DF2 single point on a slab in our DFT code, with a search for lower electronic states (102 atoms): 1,178 s on 32 vCPUs (AMD EPYC).", "optB88-vdW single point on a slab in our DFT code, with a search for lower electronic states (102 atoms): 502 s on 32 vCPUs (AMD EPYC).", "RPBE single point on a slab in our DFT code, with a search for lower electronic states (102 atoms): 1,106 s on 32 vCPUs (Intel Xeon).", "rev-vdW-DF2 force constants of an adsorbate by finite differences in our DFT code, 2 runs (102 atoms): 2,434 to 2,694 s each on 16 vCPUs (Intel Xeon)."]}